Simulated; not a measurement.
{"formula": "Fe10O11F9", "space_group": "P1", "property": "orbital make-up of the electronic states", "method": {"name": "r²SCAN+U (U = 2.5 eV on Fe), with Löwdin's projections of the states", "program": "our DFT code", "known_error": "In our tests on eleven compounds of Cr to Ni, VASP's U, which acts on other orbitals than our DFT code's, gave the d states 1 to 9 points more of the valence edge, in one made the lowest empty state another band's, and moved the d states' centre up by up to 0.4 eV and the anion's p down by up to 0.6 in the five where those were compared, while another choice of orbitals often changes a share by 10 to 60% of itself."}, "notes": ["Our DFT code projects the states on free atoms' orbitals, made orthogonal by Löwdin's method, and our own script averages over energy, so counts and shares are approximate.", "A shell's centre is the mean energy of the middle 80% of its filled states, over all its element's atoms, and its marks are the means around their 10% and 90% points. Its count includes its share of the bonds, so a formally empty shell has one too.", "What a shell has below the lowest energy that is counted, as in the 2s bands of N, O and F, is left out, so its count can be short.", "Energies are from the valence-band top, and states are counted down to −12 eV. A shell may have gaps between its marks, so its centre is a mean and needn't be a level. Weight in a distant band can pull a mark far out, and the centre too.", "The U lowers the filled states of the shell that it acts on and raises the empty ones, so these figures depend on its size.", "The shares of the highest filled and the lowest empty state are means over any states that are degenerate with them. Those within 0.3 eV can differ, since a flatter band nearby can outweigh that state.", "The rest of the states lies in shells that aren't named, such as most elements' outer s, or in no orbital, as between the atoms. Most metals' empty p shells aren't projected on, so their neighbours' counts and shares take in part of that weight.", "The remaining notes are on the crystal's structure and ground state.", "In our tests on oxides, the gap in r²SCAN with a U missed measured ones by 0.5 eV on average, and was about as often too wide as too narrow.", "r²SCAN+U can choose the wrong magnetic order, or give one to a crystal that really has none."], "caution": "The crystal's structure or ground state is in some doubt; see the notes after the results.", "structure": {"cell": {"a": 4.652, "b": 4.646, "c": 15.119, "alpha": 89.7, "beta": 89.55, "gamma": 88.81}, "sites": [["Fe", "1a", 0, 0, 0], ["Fe", "1a", 0.0035, 0.9932, 0.2014], ["Fe", "1a", 0.0255, 0.9424, 0.4008], ["Fe", "1a", 0.0692, 0.9409, 0.7996], ["Fe", "1a", 0.4846, 0.4292, 0.6973], ["Fe", "1a", 0.4875, 0.4304, 0.8996], ["Fe", "1a", 0.4981, 0.4113, 0.306], ["Fe", "1a", 0.5023, 0.4094, 0.1017], ["Fe", "1a", 0.5667, 0.4777, 0.4938], ["Fe", "1a", 0.9899, 0.9932, 0.6003], ["O", "1a", 0.196, 0.1503, 0.1009], ["O", "1a", 0.1996, 0.1306, 0.3044], ["O", "1a", 0.2081, 0.1449, 0.6978], ["O", "1a", 0.208, 0.1457, 0.8997], ["O", "1a", 0.3156, 0.6507, 0.3983], ["O", "1a", 0.3335, 0.6363, 0.7988], ["O", "1a", 0.6907, 0.2558, 0.2035], ["O", "1a", 0.696, 0.2663, 0.9989], ["O", "1a", 0.7093, 0.2814, 0.5986], ["O", "1a", 0.7263, 0.2449, 0.3991], ["O", "1a", 0.8446, 0.779, 0.4978], ["F", "1a", 0.2276, 0.1686, 0.5014], ["F", "1a", 0.2949, 0.6458, 0.2005], ["F", "1a", 0.2958, 0.6547, 0.0015], ["F", "1a", 0.3163, 0.6702, 0.5978], ["F", "1a", 0.7176, 0.2354, 0.7987], ["F", "1a", 0.7971, 0.7577, 0.1004], ["F", "1a", 0.8064, 0.7446, 0.2972], ["F", "1a", 0.8169, 0.7539, 0.6999], ["F", "1a", 0.8153, 0.7511, 0.8994]], "relaxed_in": "r²SCAN+U (U = 2.5 eV on Fe)", "starting_structure": "a calculated one from the Materials Project"}, "values": {"filled_shells": {"Fe 3d": {"electrons_per_atom": 5.6, "centre_eV": -5.78, "lower_mark_eV": -7.3, "upper_mark_eV": -1.8}, "O 2p": {"electrons_per_atom": 5.1, "centre_eV": -2.65, "lower_mark_eV": -6.1, "upper_mark_eV": -0.7}, "F 2p": {"electrons_per_atom": 5.7, "centre_eV": -4.51, "lower_mark_eV": -6.7, "upper_mark_eV": -2.6}}, "shares_within_0.3_eV_of_the_valence_band_top_percent": {"O 2p": 68, "Fe 3d": 23, "F 2p": 5, "the rest": 3}, "shares_within_0.3_eV_of_the_conduction_band_bottom_percent": {"O 2p": 60, "Fe 3d": 33, "F 2p": 2, "the rest": 5}, "shares_of_the_highest_filled_state_percent": {"O 2p": 71, "Fe 3d": 22, "F 2p": 4, "the rest": 3}, "shares_of_the_lowest_empty_state_percent": {"O 2p": 59, "Fe 3d": 33, "F 2p": 2, "the rest": 6}}, "ground_state": {"method": "r²SCAN+U", "program": "our DFT code", "energy_above_hull_meV_per_atom": 38, "magnetic_order": "antiferromagnetic"}, "notes_on_the_results": {"notes": ["The remaining notes are on the crystal's structure and ground state.", "The electrons with a U may settle in several states, and this is the lowest that a search found in this cell."]}, "run_times": {"this_property": ["Our DFT code, r²SCAN+U single point with density of states (60 atoms, 147 k-points, 432-point k-mesh for the density of states, spin-polarised): 49 min on 32 vCPUs (Intel Xeon)."]}}